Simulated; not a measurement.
{"formula": "Yb2Co3O8", "space_group": "C2", "property": "band gap", "method": {"name": "HSE06, without phonons or spin–orbit coupling", "program": "dft", "known_error": "In our tests on 44 magnetic insulators of 3d metals, HSE06 missed the measured gap, mostly an edge of absorption, by 0.7 eV on average, and was usually too wide."}, "notes": ["The least direct gap is taken within one spin.", "HSE06's band edges were sought on its k-mesh, at points where the ground state's bands lie at or near their edges, and where its own levels pointed to a narrower gap. So a place that symmetry doesn't fix is usually taken from those bands, and is only rough.", "HSE06 can hold up moments and open a false gap in a compound that is really a metal, as many with one d electron or a mixed valence are.", "Spin–orbit coupling, which is left out, splits a partly filled f shell, and may change this gap markedly.", "Coordinates of k are in the reciprocal axes of the conventional cell.", "The remaining notes are on the crystal's structure and ground state.", "The crystal's structure is within 0.1 Å of space group C2/m.", "r²SCAN binds trivalent Yb too weakly, by about 0.6 eV for each Yb atom beyond its usual error, and divalent YbCl₂ by 0.4, in our tests against measurement. It also puts Yb's filled 4f levels too high, which narrows the gap of a compound of divalent Yb or closes it.", "r²SCAN+U can choose the wrong magnetic order, or give one to a crystal that really has none.", "With a U, an order of the d orbitals can distort a crystal far more than it really does."], "caution": "The crystal's structure or ground state is in some doubt; see the notes after the results.", "structure": {"cell": {"a": 10.569, "b": 5.756, "c": 4.919, "beta": 110.66}, "sites": [["Yb", "4c", 0.2237, 0, 0.6698], ["Co", "2a", 0, 0.2531, 0], ["Co", "2a", 0, 0.7623, 0], ["Co", "2b", 0, 0.5026, 0.5], ["O", "4c", 0.0997, 0.5083, 0.9078], ["O", "4c", 0.1046, 0.0009, 0.9487], ["O", "4c", 0.1077, 0.7251, 0.3904], ["O", "4c", 0.1107, 0.2792, 0.4011]], "relaxed_in": "r²SCAN+U (U = 2.3 eV on Co)", "starting_structure": "a guess, made by putting other elements into another crystal's structure, and relaxing or resizing it with learned potentials"}, "values": {"band_gap_eV": 2.48, "gap_type": "indirect", "valence_top_at": "near k = (0.52, 0, −0.54)", "conduction_bottom_at": "zone-boundary point k = (0.5, 0.5, −0.5)", "least_direct_gap_eV": 2.52, "least_direct_gap_at": "near k = (0.52, 0, −0.54)", "band_gap_with_spin_orbit_eV": null, "sizes_of_the_largest_moments_within_atomic_spheres_μB": {"Yb": 0.99, "Co": 0.94}}, "ground_state": {"method": "r²SCAN+U", "program": "dft", "energy_above_hull_meV_per_atom": 45, "band_gap_eV": 0.52, "band_gap_with_spin_orbit_eV": 0.54, "magnetic_order": "ferromagnetic", "kind_of_order_is_decided_in_this_method": false}, "notes_on_the_results": {"notes": ["Both edges belong to the minority spin.", "HSE06 with spin–orbit coupling isn't set up here for magnets. The change that the coupling makes in r²SCAN+U would leave a gap of 2.50 eV, but what it does to this partly filled shell there needn't hold in HSE06.", "The remaining notes are on the crystal's structure and ground state.", "The crystal's relaxation began in space group C2/m with 13 atoms in the primitive cell, and didn't keep that symmetry.", "The magnetic order is undecided, since the lowest states are too close to rank with confidence."]}, "run_times": {"this_property": ["r²SCAN+U relaxation, with its SCF unconverged (52 atoms, 96 k-points, spin-polarised): 1.7 h on 16 vCPUs (Intel Xeon).", "r²SCAN+U relaxation (52 atoms, 96 k-points, spin-polarised, 4 steps): 2.8 h on 32 vCPUs (AMD EPYC).", "HSE06 single point with band energies (13 atoms, 60 k-points, bands at 8 k-points, spin-polarised): 37 min on 16 vCPUs (Intel Xeon).", "Together these used 128 vCPU-hours."]}}